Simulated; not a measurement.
{"formula": "CdS", "space_group": "P6_3mc", "property": "self-trapping of a carrier as a small polaron", "of": {"carrier": "hole"}, "method": {"name": "r²SCAN+rVV10 supercell at one k-point, searched from several distortions in PBEsol, with the carrier's self-interaction avoided by taking its energy from an orbital of the distorted, neutral cell and its forces from a run with a twentieth of it", "program": "VASP 6.6.1, with our DFT code for the permittivities", "known_error": "In 34 cases in oxides and halides, of which only three were free holes, it agreed with measurement on whether a carrier traps itself."}, "notes": ["The remaining notes are on the crystal's structure and ground state.", "The gap in r²SCAN+rVV10 is typically 20 to 30% too narrow, by our tests."], "structure": {"cell": {"a": 4.145, "c": 6.733}, "sites": [["Cd", "2b", "1/3", "2/3", 0], ["S", "2b", "1/3", "2/3", 0.377]], "relaxed_in": "r²SCAN+rVV10", "starting_structure": "a measured one from the Crystallography Open Database"}, "values": {"trapping_energy_eV": 0.0}, "ground_state": {"method": "r²SCAN+rVV10", "program": "our DFT code", "energy_above_hull_meV_per_atom": 0, "magnetic_order": "none"}, "notes_on_the_results": {"notes": ["The supercell has 48 atoms, and its images lie 10.7 Å apart. In that cell, at one mean-value k-point, away from Γ, VASP relaxed two starting distortions with PBEsol, in which none bound the hole, and then the likeliest of them with r²SCAN+rVV10. In r²SCAN+rVV10, at that k-point, the undistorted cell's highest filled orbital is 78% on S and 22% on Cd, counting only what lies within spheres about the atoms.", "No self-trapped hole was found. From the likeliest starting structure it spread too far to count as localised in both functionals, even when the forces that it exerts on the atoms were artificially increased. So the trapping energy is given as 0. A large polaron, wider than the cell, isn't ruled out.", "A starting distortion around a single atom was calculated for S and Cd. The valence-band top is mixed with Cd's 4d levels, which r²SCAN+rVV10 puts too high. That favours a free hole, so a hole that would trap itself may have been missed."]}, "run_times": {"this_property": ["Our DFT code, r²SCAN single point, 2 runs (4 atoms): 6 s (144 k-points) and 8 s (486 k-points) on 4 vCPUs (AMD EPYC).", "Our DFT code, r²SCAN single point with band energies, 2 runs (4 atoms, 144 k-points): 5 s (bands at 3 k-points) and 6 s (bands at 64 k-points) on 4 vCPUs (AMD EPYC).", "Our DFT code, r²SCAN DFPT Γ-point phonons, permittivity and Born charges with their ground state (4 atoms, 196 k-points, 600-point k-mesh for the density and further k-points of its own for the field's response): 61 s on 4 vCPUs (AMD EPYC).", "pydefect, finite-size charge corrections: 2 s on 4 vCPUs (Intel Xeon)."]}}